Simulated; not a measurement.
{"film": "ZrAl3", "face": "D0₂₃-ZrAl₃(110)", "precursor": "Zr(N(CH3)2)3Cp", "co_reactants": ["Al(N(CH3)2)3", "H2"], "abbreviations": {"CpH": "cyclopentadiene, C5H6", "Cp": "cyclopentadienyl, C5H5"}, "about": "A calculated cycle of thermal atomic layer deposition (ALD), in growth on one face of the film itself, so it says nothing of nucleation on another material. Its values are calculated, and use a measurement only where they say so. The precursor and the process may never have been tried, and volatility wasn't calculated. * marks an adsorbed species, (g) a gas and (s) a solid. Formulas show which atoms are joined, and no multiple bonds.", "caveat": "In rev-vdW-DF2's tests of this slab with Cl, CO and an adatom, a finer k-mesh than the energies' moved an energy of adsorption by up to 0.03 eV (1.9%), a wider cell (where the site was the same) by 0.01 eV (0.7%), and more held layers by 0.05 eV (3.6%), where the percentages are of those energies' mean size. The film is taken to be this form of the crystal, though it may grow in another, or be amorphous.", "series": ["Thermal ALD on D0₂₃-ZrAl₃(110) with Al(N(CH3)2)3 and then H2, in which the metal's precursor changes", "Thermal ALD on D0₂₃-ZrAl₃(110) from Zr(N(CH3)2)3Cp, in which the co-reactant changes", "Thermal ALD from Zr(N(CH3)2)3Cp and Al(N(CH3)2)3 and then H2, in which the film or its face changes"], "conditions": "Zr(N(CH3)2)3Cp at 10 Pa for 2 s, then Al(N(CH3)2)3 at 100 Pa for 10 s, then H2 at 100 Pa for 10 s, each followed by 5 s in vacuum. Single Al(N(CH3)2)3 units are in equilibrium with larger molecules, which are taken to land as such units with no barrier.", "method": {"slab": "The slab was cut from the crystal at rev-vdW-DF2's lattice (a = 4.007, c = 17.296 Å), and is 8.6 Å thick, with its lowest 57% of atoms held and Al outermost. In rev-vdW-DF2 it had the lowest surface energy of 26 endings of 5 low-index faces that aren't polar, each in its smallest cell, at chemical potentials midway between those of the film's equilibria with its two neighbouring solids.", "dft": "Plane-wave PAW DFT in our DFT code. Each adsorbed fragment and each step was calculated alone on a slab about 11 to 14 Å wide. Learned potentials proposed poses and paths, and rev-vdW-DF2 gave the structures and the adsorbates' harmonic vibrations. r²SCAN+rVV10, optB88-vdW and RPBE are single points on those. optB88-vdW is close kin to rev-vdW-DF2, so their agreement shows little. RPBE has no dispersion, and can leave a molecule unbound on those structures, which acts as a false barrier to its landing, so its kinetics means little for bulky precursors.", "network": "The steps were listed by rule: the loss of each ligand, the scissions of small fragments, chosen transfers of H and of ligands, and the ways to volatile products. A step outside that list may be faster. A metal complex or silane that any of our cycles doses is taken only in the pose in which it lands, even where a step makes it on the face. Some have a form that is lower by 0.2 to about 2 eV, so such a step can be far too slow. A larger ligand breaks down only by the one or two routes that a rough search with the learned potential PET-MAD found easiest, and takes H in one order. That choice matters: for one Ru precursor, adding other cycles' carbon fragments cut the growth 7 to 600 times, and the precursor's own deposition thousands of times. The co-reactant by itself runs on all this cycle's steps, which depend on the precursor's ligands, so its own deposit, and whether growth counts as self-limited, can differ greatly between cycles on one face.", "rates": "Harmonic transition-state theory, on the adsorbates' own modes less a saddle's lowest, with those under 50 cm⁻¹ raised to that, and ideal gases with their full entropy. There's no tunnelling, and equivalent paths count once. Diffusion and a molecule's landing in its adsorbed state are assumed to have no barrier. An atom joins or leaves a solid, with no barrier, as a bare adatom. On a flat face a lone one usually lies well above the solid, so the last ligand may leave more easily at a real step or island. A metal atom can also do so with one of the face's O, as at a kink, and in a further run with one halogen. Either can give etching, which may or may not be real. Where DFT's layers of a compound film's own elements, or of Al or Zn, gather into islands, atoms also pass straight between those and the solids, which can speed etching as well as growth, though a step's values are a lone adatom's. Other atoms first have to leave theirs.", "simulation": "Our own mean-field rate equations, with 15 sites a nm² and nothing fitted to measurements, ran from the clean face for up to 100 cycles. Residues can go on building up for thousands, so even a growth that isn't marked as still changing may later fall, or stop. By-products never return, one with a metal, Si or B but no C or H leaves no faster than its vapour pressure in that functional allows (where it isn't also a reactant, and the calculated solids and 100 Pa of O2 can make it up; RPBE's is often many powers of ten above the others', and can give false etching), and the face keeps its structure. In a cycle, residues stay on top and block the face, and a solid that their chemical potentials favour is only noted. The precursor was also run by itself, on the steps that all its cycles on this face share, and once more with its metal's carbides, nitrides, oxides and phosphides free to grow and one atomic layer of the film within reach. Any carbon of its own can also become graphite, with no barrier, in a third such run, and in no other. In those three its own O, and its N except on a nitride, are crowded as its other fragments are. No other solid has a surface of its own, so the model can miss the growth of an oxide that ends a real window. The cycles ended sooner only where they repeated exactly, or were very slow to integrate. Any others are marked as still changing if their deposit varied by over 5% plus 0.005 atoms a nm² in the last 30, unless they swing. A swing's mean can depend on the time steps. The metal and each calculated compound of the film's two elements can grow, with no barrier to nucleation or to mixing, though a bare metal atom reaches a compound only through its pure solid, and one atomic layer of the earlier film can react in each cycle, or in the whole of a reactant's run by itself. Many windows rest on that depth. Bare foreign adatoms that are under 1e-20 a site name no solid, unless the face also holds islands of them, or bare carbon chains.", "crowding": "A fragment's binding weakens as in DFT's layers of it, or of one with the same two or more atoms other than H, and steeply beyond the densest, which a small cell can make too sharp for a large ligand. Any other, and NH3, is raised by the layer's spreading pressure times its van der Waals footprint, and if it's volatile by at most its binding. Any attraction in DFT's layers is left out, unless single atoms gather into islands. A gas with a calculated vapour pressure counts as volatile above 1e-4 Pa, a sharp switch that can itself start or stop the growth. Only this cycle's own layers lend their curves, so another cycle on this face may crowd the same fragment differently. A molecule that may lie on top of the layer takes almost no room, so one that evaporates slowly can pile up past a layer. A metal complex's saddle is raised as its reactants are, and any other by the mean of its two sides. There are no hydrogen bonds between unlike species, so NH3 and H2O are hindered too much. In 5678 of our rev-vdW-DF2 calculations of a fragment or a saddle in a layer of another, made after this rule was chosen, the mean rise was 0.52 eV, and 0.80 eV by this rule, whose mean error was 0.50 eV (77% of the rises' mean size). 40% of those layers were of O, CO, Cl or F, and 75% on pure metals. A full layer can jam, since a step's products need their whole size in it, which can give a false lack of growth. Growth can be very sensitive to those sizes: making one residue 7% smaller cut one cycle's a hundredfold, and giving fragments that differ only in H their own sizes, in place of one, moved some onsets by over 200 K, in several functionals alike. The model also assumes that H crowds only H, that bare metal atoms crowd only each other, that a co-reactant's own O, N, halogen, Si, B, Al or Zn species crowd only each other (but for O beside a halide or oxide precursor), and that all the rest crowd each other. In DFT's layers those groups do crowd each other. The assumption stands in for a real layer's defects and for reactions on top of it, so the groups' amounts can add up to more than a real face holds. One further run has a single group. Where a layer was calculated in two cells, and its lone fragment binds more strongly in the wider one than in the narrower, that gain is left out, as is any smaller repulsion."}, "checks_against_measurements": ["This model missed our pass mark against published processes (70% of each outcome right, and temperatures within 50 K, better than guessing their median and 75% in order). So did an earlier version, whose cases guided its changes. It ran at its own doses, on flat faces, and is fitted to no case, but wasn't built blind to any. Growth counted, self-limited or not, at any temperature that the paper tried, unless one foreign solid stayed favoured. The figures are rev-vdW-DF2's. Its new cases are too few for a pass. Of 6 processes that grew the metal, it grew it in 3, but all of those are just old cases with one more dose. In 6 that grew an oxide or a nitride, it grew no metal, but nothing else either. For 7 precursors, its temperatures of decomposition were a mean 219 K from the published ones (42% of the absolute temperature; +162 K with its sign), or 120 K (23%; +40 K) if their carbon can become graphite, against 85 K for guessing their median. Many of the published ones are only upper bounds, and one is disputed. On the old cases, which are no test of the changes, it grew the metal in 19 of the 24 that did (RPBE in 4, and rev-vdW-DF2 in 2 if every adsorbate crowds every other), and wrongly in 3 of the 11 that didn't. It was off by 78 K (16%; +58 K) in 18 lowest reported temperatures of growth, against 47 K for guessing, and by 267 K (50%; +255 K) in 8 of decomposition, or 126 K (24%; +37 K) with graphite, against 86 K. Temperatures outside 50 to 650 °C count as those ends, and without graphite 9 of the 15 precursors didn't decompose below 650 °C. Most of the processes that grew the metal burn the ligands of Ru, Rh or Ir, and none confirms the model's growth from a chloride, or of a silicide or an aluminide.", "The model also missed our pass mark on published processes for Co, Cu, Ni, Pt, W and four nitrides, with no silicide or aluminide among them. They were listed beforehand, but the model was then changed after runs on closely related cycles, and a few weren't calculated. In rev-vdW-DF2 it grew the metal in 13 of 15 that did (7 if every adsorbate crowds every other, and 4 in RPBE), though two of those were only a Cu precursor's own decomposition. The count stayed at 13 until more of nitrogen's steps were added, which made it 14, but that came after these results had been seen, so the gain is no test. It grew the metal in just 2 of 12 more that had been set aside as poorer tests. It grew a conducting nitride in 2 of 10 that did, and only from 450 °C. Of 28 that gave an oxide, another nitride or nothing, it wrongly grew the conductor in 11 (4 with that crowding), and nothing in 14. With O₂ or O₃ as the only co-reactant, all 12 processes of Co, Cu, Ni and W really gave oxides, but it gave the metal in 7. It was off by a mean 122 K (23% of the absolute temperature; +89 K with its sign) in 11 lowest reported temperatures of growth, most of all on the nitrides, against 79 K for guessing their median. In 11 temperatures of decomposition, many only bounds and none on Cu or Ni, it was off by 264 K (51%; +264 K), or 135 K (26%; +84 K) with graphite, against 66 K. Those figures count as 650 °C the 2 that didn't grow below that, and the 7 that didn't decompose (1 with graphite).", "Against the tabulated enthalpies of 26 whole reactions of 12 precursors (halides, carbonyls and RuO₄), for each molecule of precursor, the mean absolute error was 1.57 eV (47% of the mean size) in rev-vdW-DF2, 1.59 (47%) in r²SCAN+rVV10, 1.94 (57%) in optB88-vdW and 1.76 (52%) in RPBE. Every one was too far uphill in every method, so the methods' spread doesn't show this error. VASP repeated three of them in all but RPBE, and was a further 0.05 to 0.36 eV uphill (2% to 13% of the error). In rev-vdW-DF2, 93 differences between them of over 0.3 eV (5.1 on average) were 15% off, and 95% had the right sign. So rev-vdW-DF2 missed our pass mark (0.5 eV and 15%). For 3 that burn two precursors' ligands, the mean absolute error was 5.53 eV (8.9% of the mean size) in rev-vdW-DF2, 4.46 (7.1%) in r²SCAN+rVV10, 5.67 (9.1%) in optB88-vdW and 4.88 (7.8%) in RPBE. So rev-vdW-DF2 missed our pass mark (the same).", "Against 15 barriers of small molecules on Ru, Rh, Ir and NiAl, derived from measurements (three are those of functionals that match molecular beams, one of them RPBE), the mean absolute error was 0.41 eV (46% of the mean size) in rev-vdW-DF2, 0.50 (55%) in r²SCAN+rVV10, 0.35 (39%) in optB88-vdW and 0.16 (18%) in RPBE. On average rev-vdW-DF2 put the 7 from the gas 0.56 eV (77%) too low, the 5 splittings on the surface 0.29 eV (31%) too low and the 3 recombinations 0.28 eV (22%) too high. In rev-vdW-DF2, 29 differences between them of over 0.2 eV (0.87 on average) were 58% off, and 86% had the right sign. So rev-vdW-DF2 missed our pass mark (0.2 eV and 25%, with differences under 50% off and 85% right in sign). RPBE met it. Trends between faces are barely tested. No measured case had a halogen, a precursor or a large ligand, or was on Mo or a silicide.", "Against 9 binding energies of H, O and small molecules on Ru, Rh and Ir, derived from measurements, the mean absolute error was 0.33 eV (29% of the mean size) in rev-vdW-DF2, 0.49 (43%) in r²SCAN+rVV10, 0.33 (29%) in optB88-vdW and 0.29 (25%) in RPBE. In rev-vdW-DF2, all of them were too strong. RPBE's error is mostly that of NH₃ and two alkanes, which it binds too weakly or not at all. In rev-vdW-DF2, 7 differences between them of over 0.2 eV (0.61 on average) were 25% off, and 100% had the right sign. So rev-vdW-DF2 missed our pass mark (0.2 eV and 25%, with differences under 50% off and 85% right in sign). Trends between faces are barely tested. No measured case had a halogen, a precursor or a large ligand, or was on Mo or a compound."], "this_network": {"fragments": 83, "steps": {"with a saddle": 127, "with no saddle on their lowest proposed path": 1, "with an estimated top": 2}, "layers": 16}, "how_steps_are_given": "Each functional's list is the reaction energy and the barrier (electronic, in eV), and log10 of the rate constant per second at 200, 300 and 400 °C. All are for the bare face, and count from reactants that lie apart, so crowding changes them. A rate is the constant times each reactant's coverage, and a landing's is for one site at its dose's pressure. The bonds and the prefactor are rev-vdW-DF2's, and the prefactor goes with the electronic barrier at 300 °C. The lists of fastest steps rank only scissions, chosen transfers and desorption, and not additions or most other reverse steps, which may be faster.", "cycle": {"simulation": "rev-vdW-DF2's at 400 °C", "outcome": "the cycles deposit an excess of the co-reactant's metal, with solid AlN favoured; the co-reactant by itself, from the clean face, goes on depositing its own metal", "route": "A closed route for one unit of film, which doesn't run at any useful rate. It's pieced together from the commonest steps in any of that simulation's cycles, with a preference for taking up a co-reactant and for ordinary by-products. On balance this route takes up no H2.", "net": {"reaction": "Zr(N(CH3)2)3Cp(g) + 2 [Al(N(CH3)2)3]2(g) → ZrAl3(s) + AlCp(g) + 15 CH3NCH2(g) + 15/2 H2(g)", "electronic energy, and free energy at 200, 300 and 400 °C with each gas at 1 bar, in eV": {"rev-vdW-DF2": [26.1, 8.21, 5.07, 1.92], "r²SCAN+rVV10": [28.87, 10.99, 7.85, 4.7], "optB88-vdW": [27.08, 9.19, 6.05, 2.9], "RPBE": [19.55, 1.67, -1.47, -4.62]}, "agreement": "The functionals disagree on the sign at 300 °C, where they differ by up to 9.32 eV, or 182% of its mean size."}, "doses": [{"dose": "Zr(N(CH3)2)3Cp", "sum": "Zr(N(CH3)2)3Cp(g) → Zr(Cp)* + 3 CH3NCH2(g) + 3/2 H2(g)", "steps": [{"step": "Zr(N(CH3)2)3Cp(g) → Zr(N(CH3)2)3(Cp)*", "rev-vdW-DF2": [-1.64, 0.0, 3.7, 3.6, 3.6], "r²SCAN+rVV10": [-1.84, 0.0, 3.7, 3.6, 3.6], "optB88-vdW": [-1.74, 0.0, 3.7, 3.6, 3.6], "RPBE": [0.44, 0.44, -10.4, -9.4, -8.6]}, {"step": "Zr(N(CH3)2)3(Cp)* → Zr(N(CH3)2)2(Cp)* + N(CH3)2*", "rev-vdW-DF2": [-2.13, 0.16, 9.8, 10.1, 10.3], "r²SCAN+rVV10": [-2.2, 0.2, 9.3, 9.8, 10.0], "optB88-vdW": [-2.02, 0.19, 9.5, 9.9, 10.1], "RPBE": [-1.95, 0.51, 6.1, 7.1, 7.8], "bonds_at_the_saddle": "Zr–N 2.94 Å", "log10_prefactor": 11.5}, {"step": "Zr(N(CH3)2)2(Cp)* → Zr(N(CH3)2)(Cp)* + N(CH3)2*", "rev-vdW-DF2": [-0.78, 0.81, 5.6, 7.0, 8.1], "r²SCAN+rVV10": [-0.81, 0.94, 4.2, 5.9, 7.1], "optB88-vdW": [-0.74, 0.8, 5.7, 7.2, 8.2], "RPBE": [-1.02, 0.66, 7.1, 8.3, 9.1], "bonds_at_the_saddle": "Zr–N 3.86 Å", "log10_prefactor": 14.2}, {"step": "Zr(N(CH3)2)(Cp)* → Zr(Cp)* + N(CH3)2*", "rev-vdW-DF2": [-0.37, 1.02, 2.5, 4.4, 5.7], "r²SCAN+rVV10": [-0.36, 1.15, 1.1, 3.2, 4.7], "optB88-vdW": [-0.36, 0.99, 2.9, 4.6, 5.9], "RPBE": [-0.59, 0.81, 4.7, 6.2, 7.2], "bonds_at_the_saddle": "Zr–N 3.70 Å", "log10_prefactor": 13.3}, {"step": "N(CH3)2* → CH3NCH2* + H*", "times": "3", "rev-vdW-DF2": [0.98, 1.55, -1.7, 1.0, 2.8], "r²SCAN+rVV10": [1.07, 1.67, -3.0, -0.1, 1.9], "optB88-vdW": [0.95, 1.49, -1.1, 1.4, 3.3], "RPBE": [1.18, 1.46, -0.7, 1.8, 3.5], "bonds_at_the_saddle": "C–H 2.05 Å", "log10_prefactor": 14.6}, {"step": "CH3NCH2* → CH3NCH2(g)", "times": "3", "rev-vdW-DF2": [1.59, 1.59, 1.7, 4.6, 6.5], "r²SCAN+rVV10": [1.68, 1.68, 0.8, 3.8, 5.9], "optB88-vdW": [1.64, 1.64, 1.2, 4.1, 6.2], "RPBE": [0.67, 0.67, 11.6, 12.7, 13.1], "log10_prefactor": 18.6}, {"step": "2 H* → H2*", "times": "3/2", "note": "Its top is the highest of several saddles.", "rev-vdW-DF2": [0.5, 1.0, 2.9, 4.7, 6.0], "r²SCAN+rVV10": [0.6, 1.1, 1.8, 3.8, 5.2], "optB88-vdW": [0.48, 1.07, 2.1, 4.1, 5.5], "RPBE": [0.38, 1.03, 2.6, 4.5, 5.8], "bonds_at_the_saddle": "H–H 1.08 Å", "log10_prefactor": 13.5}, {"step": "H2* → H2(g)", "times": "3/2", "rev-vdW-DF2": [0.06, 0.06, 11.4, 11.4, 11.3], "r²SCAN+rVV10": [0.05, 0.05, 11.5, 11.4, 11.4], "optB88-vdW": [0.07, 0.07, 11.3, 11.3, 11.2], "RPBE": [-0.01, 0.0, 12.1, 11.9, 11.8], "log10_prefactor": 11.9}]}, {"dose": "Al(N(CH3)2)3", "sum": "2 [Al(N(CH3)2)3]2(g) + Zr(Cp)* → ZrAl3(s) + AlCp(g) + 12 CH3NCH2(g) + 6 H2(g)", "steps": [{"step": "[Al(N(CH3)2)3]2(g) → 2 Al(N(CH3)2)3*", "times": "2", "rev-vdW-DF2": [-3.89, 0.0, 4.7, 4.6, 4.3], "r²SCAN+rVV10": [-4.02, 0.0, 4.7, 4.6, 4.5], "optB88-vdW": [-3.81, 0.0, 4.7, 4.6, 4.5], "RPBE": [-1.46, 0.0, -0.3, -1.7, -2.7]}, {"step": "Al(N(CH3)2)3* → Al(N(CH3)2)2* + N(CH3)2*", "times": "4", "rev-vdW-DF2": [-0.73, 0.57, 6.3, 7.3, 8.1], "r²SCAN+rVV10": [-0.74, 0.62, 5.8, 6.9, 7.7], "optB88-vdW": [-0.65, 0.61, 5.8, 7.0, 7.8], "RPBE": [-0.89, 0.6, 6.0, 7.1, 7.9], "bonds_at_the_saddle": "Al–N 2.85 Å", "log10_prefactor": 12.4}, {"step": "Al(N(CH3)2)2* → Al(N(CH3)2)* + N(CH3)2*", "times": "4", "rev-vdW-DF2": [0.03, 0.88, 4.6, 6.2, 7.3], "r²SCAN+rVV10": [-0.01, 0.99, 3.3, 5.1, 6.4], "optB88-vdW": [0.06, 0.87, 4.7, 6.3, 7.4], "RPBE": [0.03, 0.84, 5.0, 6.5, 7.6], "bonds_at_the_saddle": "Al–N 3.17 Å", "log10_prefactor": 13.9}, {"step": "Al(N(CH3)2)* → Al* + N(CH3)2*", "times": "4", "rev-vdW-DF2": [-0.59, 0.61, 7.8, 8.9, 9.6], "r²SCAN+rVV10": [-0.6, 0.76, 6.2, 7.6, 8.6], "optB88-vdW": [-0.57, 0.59, 8.0, 9.1, 9.8], "RPBE": [-0.58, 0.48, 9.1, 10.0, 10.6], "bonds_at_the_saddle": "Al–N 3.12 Å", "log10_prefactor": 14.2}, {"step": "Zr(Cp)* + N(CH3)2* → Zr(N(CH3)2)(Cp)*", "rev-vdW-DF2": [0.37, 1.39, -1.4, 1.1, 2.9], "r²SCAN+rVV10": [0.36, 1.52, -2.8, 0.0, 1.9], "optB88-vdW": [0.36, 1.34, -0.9, 1.5, 3.2], "RPBE": [0.59, 1.4, -1.6, 1.0, 2.8], "bonds_at_the_saddle": "Zr–N 3.70 Å", "log10_prefactor": 13.3}, {"step": "Zr(N(CH3)2)(Cp)* → Zr(N(CH3)2)* + (Cp)*", "rev-vdW-DF2": [1.66, 2.26, -9.1, -4.9, -2.0], "r²SCAN+rVV10": [1.78, 2.45, -11.1, -6.7, -3.5], "optB88-vdW": [1.64, 2.19, -8.4, -4.4, -1.5], "RPBE": [1.18, 1.8, -4.2, -0.9, 1.4], "bonds_at_the_saddle": "Zr–C 4.06 Å", "log10_prefactor": 14.9}, {"step": "Al* + (Cp)* → Al(Cp)*", "rev-vdW-DF2": [0.04, 0.65, 5.8, 7.0, 7.8], "r²SCAN+rVV10": [-0.01, 0.72, 5.1, 6.4, 7.3], "optB88-vdW": [0.07, 0.67, 5.6, 6.8, 7.7], "RPBE": [-0.08, 0.67, 5.6, 6.8, 7.7], "bonds_at_the_saddle": "Al–C 2.47 Å", "log10_prefactor": 12.7}, {"step": "Al(Cp)* → AlCp(g)", "rev-vdW-DF2": [1.79, 1.79, -2.1, 1.0, 3.2], "r²SCAN+rVV10": [2.12, 2.12, -5.6, -1.9, 0.7], "optB88-vdW": [1.7, 1.7, -1.2, 1.8, 3.8], "RPBE": [1.19, 1.19, 4.3, 6.3, 7.7], "log10_prefactor": 16.7}, {"step": "Zr(N(CH3)2)* → Zr* + N(CH3)2*", "rev-vdW-DF2": [-0.05, 0.97, 1.9, 3.6, 4.9], "r²SCAN+rVV10": [-0.09, 1.06, 0.9, 2.9, 4.2], "optB88-vdW": [-0.04, 0.96, 2.0, 3.7, 4.9], "RPBE": [0.25, 1.26, -1.2, 1.1, 2.7], "bonds_at_the_saddle": "Zr–C 3.46 Å", "log10_prefactor": 12.2}, {"step": "N(CH3)2* → CH3NCH2* + H*", "times": "12", "values": "as above"}, {"step": "CH3NCH2* → CH3NCH2(g)", "times": "12", "values": "as above"}, {"step": "2 H* → H2*", "times": "6", "values": "as above"}, {"step": "H2* → H2(g)", "times": "6", "values": "as above"}, {"step": "Zr* → Zr(s)", "reaction_energy_eV": {"rev-vdW-DF2": -0.55, "r²SCAN+rVV10": -0.43, "optB88-vdW": -0.56, "RPBE": -0.34}}, {"step": "1/3 Zr(s) + Al* → 1/3 ZrAl3(s)", "times": "3", "reaction_energy_eV": {"rev-vdW-DF2": -0.68, "r²SCAN+rVV10": -0.76, "optB88-vdW": -0.66, "RPBE": -0.64}}]}]}, "competing_reactions": {"fastest_steps_of_each_reactant_and_ligand": {"Zr(N(CH3)2)3(Cp)*": [{"step": "Zr(N(CH3)2)3(Cp)* → Zr(N(CH3)2)2(Cp)* + N(CH3)2*", "values": "as above"}, {"step": "Zr(N(CH3)2)3(Cp)* → Zr(N(CH3)2)3Cp(g)", "rev-vdW-DF2": [1.64, 1.64, 5.0, 7.8, 9.8], "r²SCAN+rVV10": [1.84, 1.84, 2.9, 6.1, 8.3], "optB88-vdW": [1.74, 1.74, 4.0, 7.0, 9.0], "RPBE": [-0.44, 0.0, 13.0, 13.1, 13.1], "log10_prefactor": 22.2}, {"step": "Zr(N(CH3)2)3(Cp)* → Zr(CH3NCH2)(N(CH3)2)2(Cp)* + H*", "rev-vdW-DF2": [-0.61, 0.68, 5.8, 6.9, 7.6], "r²SCAN+rVV10": [-0.64, 0.76, 4.9, 6.1, 6.9], "optB88-vdW": [-0.6, 0.73, 5.3, 6.4, 7.2], "RPBE": [-0.22, 1.06, 1.8, 3.5, 4.7], "bonds_at_the_saddle": "C–H 1.54 Å", "log10_prefactor": 12.8}], "Al(N(CH3)2)3*": [{"step": "Al(N(CH3)2)3* → Al(N(CH3)2)2* + N(CH3)2*", "values": "as above"}, {"step": "Al(N(CH3)2)3* → Al(N(CH3)2)3(g)", "rev-vdW-DF2": [2.89, 2.89, -10.4, -5.2, -1.5], "r²SCAN+rVV10": [3.07, 3.07, -12.2, -6.7, -2.8], "optB88-vdW": [2.92, 2.92, -10.7, -5.4, -1.7], "RPBE": [1.16, 1.16, 8.1, 10.1, 11.5], "log10_prefactor": 20.3}], "H2*": [{"step": "H2* → H2(g)", "values": "as above"}, {"step": "H2* → 2 H*", "note": "Its top is the highest of several saddles.", "rev-vdW-DF2": [-0.5, 0.49, 5.4, 6.1, 6.6], "r²SCAN+rVV10": [-0.6, 0.51, 5.2, 6.0, 6.5], "optB88-vdW": [-0.48, 0.59, 4.4, 5.3, 5.9], "RPBE": [-0.38, 0.65, 3.7, 4.7, 5.4], "bonds_at_the_saddle": "H–H 1.08 Å", "log10_prefactor": 10.4}], "N(CH3)2*": [{"step": "N(CH3)2* → CH3NCH2* + H*", "values": "as above"}, {"step": "N(CH3)2* → CH3N* + CH3*", "rev-vdW-DF2": [-0.1, 2.13, -7.3, -3.5, -0.8], "r²SCAN+rVV10": [-0.07, 2.31, -9.1, -5.0, -2.1], "optB88-vdW": [-0.21, 2.08, -6.7, -3.0, -0.4], "RPBE": [-0.07, 2.15, -7.4, -3.6, -0.9], "bonds_at_the_saddle": "N–C 2.25 Å", "log10_prefactor": 15.3}], "(Cp)*": [{"step": "(Cp)* → cyclo[CCHCHCHCH]* + H*", "rev-vdW-DF2": [0.28, 1.22, 1.5, 3.5, 4.9], "r²SCAN+rVV10": [0.3, 1.29, 0.8, 2.9, 4.4], "optB88-vdW": [0.25, 1.32, 0.5, 2.7, 4.2], "RPBE": [0.3, 1.41, -0.5, 1.8, 3.4], "bonds_at_the_saddle": "C–H 1.67 Å", "log10_prefactor": 14.2}]}, "the_precursor_alone": {"about": "One dose and purge of the precursor on the clean face at 400 °C, in rev-vdW-DF2's simulation.", "gases_given_off_less_taken_up_per_nm2": {"H2(g)": 6.7, "Zr(N(CH3)2)3Cp(g)": -0.93, "CH3NCH2(g)": 0.49, "C2H2(g)": 0.021, "HCN(g)": 0.014}, "left_on_each_nm2": {"N*": 2.3, "C*": 0.79, "Zr(cyclo[CCHCHCHCH])*": 0.6, "C2*": 0.42, "Zr(Cp)*": 0.33, "CCHCHCC*": 0.29}, "one_of_its_routes": "Zr(N(CH3)2)3Cp(g) → Zr(Cp)* + 3 CH3NCH2(g) + 3/2 H2(g)", "steps": [{"step": "Zr(N(CH3)2)3Cp(g) → Zr(N(CH3)2)3(Cp)*", "values": "as above"}, {"step": "Zr(N(CH3)2)3(Cp)* → Zr(N(CH3)2)2(Cp)* + N(CH3)2*", "values": "as above"}, {"step": "Zr(N(CH3)2)2(Cp)* → Zr(N(CH3)2)(Cp)* + N(CH3)2*", "values": "as above"}, {"step": "Zr(N(CH3)2)(Cp)* → Zr(Cp)* + N(CH3)2*", "values": "as above"}, {"step": "N(CH3)2* → CH3NCH2* + H*", "times": "3", "values": "as above"}, {"step": "CH3NCH2* → CH3NCH2(g)", "times": "3", "values": "as above"}, {"step": "2 H* → H2*", "times": "3/2", "values": "as above"}, {"step": "H2* → H2(g)", "times": "3/2", "values": "as above"}]}, "by_thermodynamics": {"about": "Each reactant's most favourable overall reaction by itself or with the film, whatever its rate, among the calculated solids and this network's gases, by rev-vdW-DF2's free energy at 300 °C.", "Zr(N(CH3)2)3Cp": {"reaction": "49/13 ZrAl3(s) + Zr(N(CH3)2)3Cp(g) → 27/13 Al4C3(s) + 3 AlN(s) + 62/13 ZrC(s) + 23/2 H2(g)", "electronic energy, and free energy at 200, 300 and 400 °C with each gas at 1 bar, in eV": {"rev-vdW-DF2": [-9.28, -16.95, -17.99, -19.06], "r²SCAN+rVV10": [-9.88, -17.55, -18.59, -19.66], "optB88-vdW": [-11.22, -18.89, -19.93, -21.0], "RPBE": [-4.07, -11.74, -12.77, -13.85]}, "agreement": "The functionals agree on the sign at 300 °C, where they differ by up to 7.16 eV, or 41% of its mean size."}, "Al(N(CH3)2)3": {"reaction": "60/13 ZrAl3(s) + [Al(N(CH3)2)3]2(g) → 32/13 Al4C3(s) + 6 AlN(s) + 60/13 ZrC(s) + 18 H2(g)", "electronic energy, and free energy at 200, 300 and 400 °C with each gas at 1 bar, in eV": {"rev-vdW-DF2": [-12.5, -25.34, -27.14, -29.0], "r²SCAN+rVV10": [-13.19, -26.04, -27.84, -29.7], "optB88-vdW": [-15.01, -27.85, -29.66, -31.51], "RPBE": [-6.61, -19.45, -21.25, -23.11]}, "agreement": "The functionals agree on the sign at 300 °C, where they differ by up to 8.41 eV, or 32% of its mean size."}, "H2": "none"}, "decomposition_in_the_gas": {"method": "Single points in Gaussian bases in our DFT code, on PBE0-D3(BJ) structures, for the single steps that a search with the learned potential OrbMol-v2 found likeliest. Saddles have transition-state theory's rates, and bonds that break without one a ceiling, from rejoining at every collision. The rates are for 10 Pa of the vapour in 100 Pa of N2, and are forward ones alone, so less is lost where the products rejoin. Surfaces, chains and routes of several steps aren't counted, and can be far faster. Against 5 measured rates of silanes' and aluminium alkyls' eliminations at high pressure, the rates were off by a mean factor of 18.1 in ωB97M-V, 19.8 in PBE0-D3(BJ) and 86.0 in r²SCAN-D4. As free-energy barriers, in ωB97M-V, 8 differences between them of over 0.2 eV (0.68 on average) were 29% off, and 100% had the right sign. So ωB97M-V missed our pass mark (tenfold, with differences under 50% off and 85% right in sign). No transition metal's rate was checked, nor the slowing at low pressure. These rates aren't in the simulation.", "Zr(N(CH3)2)3Cp": {"fastest_at_400_°C": "Zr(N(CH3)2)3Cp → Zr(CH3NCH2)(N(CH3)2)Cp + HN(CH3)2", "log10 of the calculated channels' forward rate per second at 200, 300 and 400 °C": {"ωB97M-V": [-3.5, 0.3, 2.1], "PBE0-D3(BJ)": [-3.2, 0.6, 3.2], "r²SCAN-D4": [-3.8, 0.2, 3.0], "ωB97M(2)": [-3.7, 0.2, 2.3]}}, "Al(N(CH3)2)3": {"fastest_at_400_°C": "Al(N(CH3)2)3 → AlH(N(CH3)2)2 + CH3NCH2", "doubts": ["These are the rates of the route through single Al(N(CH3)2)3 alone, and neither the vapour's rate nor a ceiling on it: at 300 °C it's mostly oligomers, which may decompose far faster by themselves.", "Some of these results are doubtful; see the notes after them."], "log10 of the calculated channels' forward rate per second at 200, 300 and 400 °C": {"ωB97M-V": [-10.5, -5.0, -1.2], "PBE0-D3(BJ)": [-9.6, -4.3, -0.5], "r²SCAN-D4": [-8.3, -3.2, 0.4], "ωB97M(2)": [-10.5, -5.0, -1.2], "CCSD(T)": [-10.8, -5.3, -1.4]}, "notes_on_the_results": {"doubts": ["The splitting of Al2(N(CH3)2)6 isn't counted as decomposition. In ωB97M-V, under 0.1% of the formula units in 10 Pa are single Al(N(CH3)2)3 at 100 °C, and 16.8% at 400 °C. The total lacks their reactions with each other, and the oligomers' own channels."]}}, "H2": {"fastest_at_400_°C": "H2 → 2 H", "log10 of a ceiling on the calculated channels' forward rate per second at 200, 300 and 400 °C": {"ωB97M-V": [-39.8, -31.6, -25.8], "PBE0-D3(BJ)": [-38.0, -30.1, -24.5], "r²SCAN-D4": [-39.4, -31.3, -25.6], "ωB97M(2)": [-39.8, -31.6, -25.8], "CCSD(T)": [-40.2, -31.9, -26.1]}}}}, "simulated_growth": {"about": "Simulated every 25 °C. Growth is the metal's atoms a nm² in the last cycle, and counts from 0.15. It's unlimited, as in chemical vapour deposition, if it's over 30 or if a dose of the precursor by itself still deposits over a quarter as much after 200 to 1,900 s of it, on the shared steps, which lack any traps or routes that this cycle's add. That deposit may then still be changing, by tenfold or more. What one reactant deposits otherwise is named at about that share, and etching is a net loss of the metal. Such rates assume an endless supply of gas. Self-limited growth needn't be saturated, since the cycle may clear the residues that stop a reactant by itself. A window is where growth is self-limited, the metal's share of the deposit is within 9 at.% of the film's, the precursor doesn't go on depositing with its residues, and no foreign solid is named. One is named only if it's favoured at the end of every dose (in unlimited growth, of the precursor's), among the elements and the incomplete set of compounds, nearly all binary, that were calculated. The face also has to hold over one atom a nm² of each of its foreign elements, even if only in whole ligands, so a solid may be favoured within a window too. Of several, the one that gains most for each of its atoms is named, though another may be more stable. All four functionals put every checked deposition from a halide, a carbonyl or RuO4 too far uphill, by about half of its enthalpy's mean size, so a lack of growth, or etching, may be false even where they agree.", "doubt": "The precursor's carbon has no sink in the model's main runs, so any that stays shuts the face, and limits the growth by assumption. A lack of deposition by the precursor alone, or a window's upper end, is therefore no sign that it's stable. In the other limit, if its carbon can also become graphite with no barrier, which may be too easy, the precursor alone first goes on depositing at 500 °C in rev-vdW-DF2. Only bare C atoms and chains become graphite, so any other fragments can jam the face, and delay that by over 100 K. Near or below the simulated amounts of N*, DFT's layers rebuild the face or react, so their saturation is unsure, and a real face may go on reacting.", "rev-vdW-DF2": {"outcomes": {"50 to 150 °C": "no growth of ZrAl3, with solid ZrC favoured", "175 to 350 °C": "no growth of ZrAl3, with solid AlN favoured", "375 °C": "no growth of ZrAl3, with solid AlN favoured; the co-reactant by itself, from the clean face, goes on depositing its own metal", "400 °C": "the cycles deposit an excess of the co-reactant's metal, with solid AlN favoured; the co-reactant by itself, from the clean face, goes on depositing its own metal", "425 to 450 °C": "the equations couldn't be integrated", "475 to 550 °C": "the cycles deposit an excess of the co-reactant's metal, off the film's composition, with solid AlN favoured; the co-reactant by itself, from the clean face, goes on depositing its own metal", "575 to 650 °C": "the equations couldn't be integrated"}, "°C": [100, 150, 200, 250, 300, 350, 400], "Zr in a cycle": [0, 0, 0, 0, 0, 0, 0.089], "Al in a cycle": [0, 0, 0, 0.098, 0.38, 0.44, 5.3], "Zr from the precursor alone, with no sink for its carbon": [0, 0, 0, 0, 0, 0, 0], "Zr from the precursor alone, if its residues can form solids, and its carbon graphite, with no barrier": [0, 0, 0, 0, 0, 0, 0], "atoms from Al(N(CH3)2)3 alone, in one dose after a long exposure of the clean face": [0, 0, 0, 0, 0, 0.025, 58], "still_changing_in_the_last_cycle": "250 to 325 and 475 °C", "C left in broken ligands by its first dose": [0, 0, 0, 2.6, 4.4, 6.4, 7.5], "at_375_°C_where_the_cycles_give_no_growth": {"left_on_each_nm2": {"Al*": 10, "N*": 8.1, "Zr(Cp)*": 1.3, "Zr(cyclo[CCHCHCHCH])*": 1.2}}}, "r²SCAN+rVV10": {"outcomes": {"50 to 400 °C": "no growth of ZrAl3, with solid AlN favoured", "425 to 450 °C": "the cycles deposit an excess of the co-reactant's metal, with solid AlN favoured; the co-reactant by itself, from the clean face, goes on depositing its own metal", "475 to 500 °C": "the cycles deposit an excess of the co-reactant's metal, off the film's composition, with solid AlN favoured; the co-reactant by itself, from the clean face, goes on depositing its own metal", "525 to 650 °C": "the equations couldn't be integrated"}, "°C": [100, 150, 200, 250, 300, 350, 400], "Zr in a cycle": [0, 0, 0, 0, 0, 0, 0], "Al in a cycle": [0, 0, 0, 0, 0.52, 0.48, 0.84], "Zr from the precursor alone, with no sink for its carbon": [0, 0, 0, 0, 0, 0, 0], "Zr from the precursor alone, if its residues can form solids, and its carbon graphite, with no barrier": [0, 0, 0, 0, 0, 0, 0], "atoms from Al(N(CH3)2)3 alone, in one dose after a long exposure of the clean face": [0, 0, 0, 0.15, 0, 0, 0.029], "still_changing_in_the_last_cycle": "325 to 425 °C", "C left in broken ligands by its first dose": [0, 0, 0, 0, 2.3, 3.3, 5.9], "at_400_°C_where_the_cycles_give_no_growth": {"left_on_each_nm2": {"Al*": 6.9, "N*": 6.3, "Zr(Cp)*": 1.7, "Zr(cyclo[CCHCHCHCH])*": 0.82}, "most_limiting_step": "The face is still slowly filling with N, of which the doses remove less than they bring."}}, "optB88-vdW": {"outcomes": {"50 to 150 °C": "no growth of ZrAl3, with solid ZrC favoured", "175 to 375 °C": "no growth of ZrAl3, with solid AlN favoured", "400 to 425 °C": "the cycles deposit an excess of the co-reactant's metal, with solid AlN favoured; the co-reactant by itself, from the clean face, goes on depositing its own metal", "450 to 625 °C": "the cycles deposit an excess of the co-reactant's metal, off the film's composition, with solid AlN favoured; the co-reactant by itself, from the clean face, goes on depositing its own metal", "650 °C": "the cycles deposit an excess of the co-reactant's metal, off the film's composition; the co-reactant by itself, from the clean face, goes on depositing its own metal"}, "°C": [100, 150, 200, 250, 300, 350, 400], "Zr in a cycle": [0, 0, 0, 0, 0, 0.0053, 0.086], "Al in a cycle": [0, 0, 0, 0.23, 0.52, 0.34, 30], "Zr from the precursor alone, with no sink for its carbon": [0, 0, 0, 0, 0, 0, 0], "Zr from the precursor alone, if its residues can form solids, and its carbon graphite, with no barrier": [0, 0, 0, 0, 0, 0, 0], "atoms from Al(N(CH3)2)3 alone, in one dose after a long exposure of the clean face": [0, 0, 0.0098, -0.19, 0, 0, 6.0], "still_changing_in_the_last_cycle": "225 to 375 °C", "C left in broken ligands by its first dose": [0, 0, 0.2, 1.9, 3.3, 4.9, 6.6], "at_375_°C_where_the_cycles_give_no_growth": {"left_on_each_nm2": {"Al*": 12, "N*": 10, "Zr(Cp)*": 1.9, "Zr(cyclo[CCHCHCHCH])*": 0.72}, "most_limiting_step": "Zr(N(CH3)2)(Cp)* → Zr(N(CH3)2)* + (Cp)*, in the dose and purge of Al(N(CH3)2)3. Its barrier on the bare face is 2.19 eV. Made ten times faster both ways, it raises the growth a few cycles later from 0.024 to 0.18, the most of 5 tried that pile up no residue. Over the last 20 of 200 more cycles the mean growth is 0.088 with that haste, and 0.023 without."}}, "RPBE": {"outcomes": {"50 °C": "no growth of ZrAl3", "75 °C": "no growth of ZrAl3, with solid AlN favoured", "100 °C": "no growth of ZrAl3, with solid ZrN favoured", "125 °C": "no growth of ZrAl3, with solid ZrC favoured", "150 to 175 °C": "no growth of ZrAl3, with solid AlN favoured", "200 to 275 °C": "no growth of ZrAl3; the co-reactant by itself, from the clean face, goes on depositing its own metal", "300 to 650 °C": "the cycles deposit an excess of the co-reactant's metal; the co-reactant by itself, from the clean face, goes on depositing its own metal"}, "°C": [100, 150, 200, 250, 300, 350, 400], "Zr in a cycle": [0, 0, 0, 0, 0, 0, 0], "Al in a cycle": [0, 0, 0.78, 0.76, 2.0, 810, 980], "Zr from the precursor alone, with no sink for its carbon": [0, 0, 0, 0, 0, 0, 0], "Zr from the precursor alone, if its residues can form solids, and its carbon graphite, with no barrier": [0, 0, 0, 0, 0, 0, 0], "atoms from Al(N(CH3)2)3 alone, in one dose after a long exposure of the clean face": [0, 0, 0.27, 0.76, 140, 640, 930], "still_changing_in_the_last_cycle": "300 to 325 °C", "where_the_film_loses_almost_only_Al,_which_can't_last": "125 °C", "C left in broken ligands by its first dose": [0, 0, 0, 0, 0, 0, 0], "at_275_°C_where_the_cycles_give_no_growth": {"left_on_each_nm2": {"Al*": 12, "N*": 0.059}}}, "rev-vdW-DF2, if every adsorbate crowds every other": {"50 °C": "no growth of ZrAl3, with solid ZrC favoured", "75 to 150 °C": "no growth of ZrAl3, with solid ZrN favoured", "175 to 350 °C": "no growth of ZrAl3, with solid AlN favoured", "375 to 500 °C": "no growth of ZrAl3, with solid ZrN favoured", "525 to 550 °C": "unlimited growth, with solid ZrC favoured; the precursor by itself deposits more if its residues can form ZrC", "575 to 600 °C": "unlimited growth, with solid ZrC favoured", "625 to 650 °C": "unlimited growth, off the film's composition, with solid C favoured; the co-reactant by itself, from the clean face, goes on depositing its own metal"}}, "one_simulated_cycle": {"about": "Cycle 100 of rev-vdW-DF2's simulation at 400 °C, on each nm². Only the largest amounts are given.", "doses": [{"dose": "Zr(N(CH3)2)3Cp", "gases_given_off_less_taken_up": {"H2(g)": 0.67, "CH3NCH2(g)": 0.33, "Zr(N(CH3)2)3Cp(g)": -0.16}, "left_after_its_purge": {"Al*": 10, "N*": 7.7, "Zr(cyclo[CCHCHCHCH])*": 1.6, "Zr(Cp)*": 0.79, "C*": 0.25}, "change_in_solids": {}}, {"dose": "Al(N(CH3)2)3", "gases_given_off_less_taken_up": {"CH3NCH2(g)": 830, "AlH(N(CH3)2)2(g)": 820, "[Al(N(CH3)2)3]2(g)": -330, "Al(N(CH3)2)3(g)": -170, "H2(g)": 8.6, "HCN(g)": 0.62, "C2H2(g)": 0.18}, "left_after_its_purge": {"Al*": 10, "N*": 7.6, "Zr(cyclo[CCHCHCHCH])*": 1.5, "Zr(Cp)*": 0.81, "C*": 0.27}, "change_in_solids": {"Al(s)": 5.0, "ZrAl3(s)": 0.085}}, {"dose": "H2", "gases_given_off_less_taken_up": {"H2(g)": -0.15, "AlCp(g)": 0.051, "C2H2(g)": 0.02, "HCN(g)": 0.0095}, "left_after_its_purge": {"Al*": 10, "N*": 7.5, "Zr(cyclo[CCHCHCHCH])*": 1.5, "Zr(Cp)*": 0.8}, "change_in_solids": {"Al(s)": -0.055}}]}, "simulated_window_up_to_400_°C": {"rev-vdW-DF2": "none", "r²SCAN+rVV10": "none", "optB88-vdW": "none", "RPBE": "none", "agreement": "No functional has one.", "rev-vdW-DF2, if every adsorbate crowds every other": "none"}}